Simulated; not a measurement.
{"formula": "HfTaFe4", "space_group": "F-43m", "property": "electric field gradients and quadrupole couplings", "method": {"name": "r²SCAN", "program": "dft", "known_error": "In our tests on 74 crystals, none a known magnet or with a U, 83 quadrupole couplings lay typically 10% from the measured ones, but small ones can be far off, and in four salts with nearly degenerate d orbitals Fe's Mössbauer splittings were mostly 1.6 to 3 times too large."}, "notes": ["The gradients are for atoms at rest. Vzz is the tensor's principal value of largest size.", "Spin–orbit coupling is left out, which can move the gradients at and beside Hf and Ta. In our tests it moved some heavy elements' by next to nothing, and Bi's in Bi₂Se₃ by over half.", "The gradients are those of the magnetic state, whose order, uneven filling of the orbitals or slight distortion can give a site a gradient or an asymmetry that the structure's symmetry forbids. Where it makes a site's atoms differ, the largest is given.", "The remaining notes are on the crystal's structure and ground state.", "r²SCAN puts the magnetic metals Cr, Fe and Co too low in energy beside many of their compounds, so one that has been made can seem unstable, most of all where that element is among its competing phases.", "r²SCAN can give a metal moments that are too large, or that the real one lacks, and can choose the wrong order."], "values": {"sites": {"Hf": {"Vzz_1e21_V_per_m2": 0.0}, "Ta": {"Vzz_1e21_V_per_m2": 0.0}, "Fe": {"Vzz_1e21_V_per_m2": -4.7, "asymmetry": 0.0, "Vzz_axis": "along ⟨111⟩"}}}, "structure": {"cell": {"a": 6.938}, "sites": [["Hf", "4a", 0, 0, 0], ["Ta", "4c", 0.25, 0.25, 0.25], ["Fe", "16e", 0.6248, 0.6248, 0.6248]], "relaxed_in": "r²SCAN", "starting_structure": "a calculated one from the Alexandria database"}, "ground_state": {"method": "r²SCAN", "program": "dft", "energy_above_hull_meV_per_atom": 12, "magnetic_order": "ferrimagnetic"}, "notes_on_the_results": {"notes": ["Among the atoms of Fe, Vzz lies along 4 different directions.", "By Löwdin's projections, Fe's d orbitals hold 6.75 electrons, and dxy + dx²−y² − (dxz + dyz)/2 − dz² is −0.07, with z along the axis of Vzz. These counts move charge from anions to cations, so they compare only between sites with like neighbours, and to about 0.03 electron. A positive imbalance makes Vzz more positive, but uneven p orbitals, which aren't counted, often outweigh it."]}, "run_times": {"this_property": ["r²SCAN single point with electric field gradients (6 atoms, 17×17×17 k-mesh, spin-polarised): 38 s on 16 vCPUs (AMD EPYC).", "r²SCAN single point with electric field gradients (6 atoms, 13×13×13 k-mesh, spin-polarised): 65 s on 4 vCPUs (AMD EPYC).", "r²SCAN single point (6 atoms, 1,024 k-points, spin-polarised): 43 s on 4 vCPUs (AMD EPYC).", "Together these used 17 vCPU-minutes."]}}